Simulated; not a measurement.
{"film": "amorphous GeS₂", "guest": "Mg", "method": "Plane-wave PAW DFT in our DFT code, at Γ, in fixed periodic cells with one added atom of the guest. Many starts were proposed by a learned potential, and r²SCAN found every structure here, with a cutoff of 330 eV, coarse grids and a held total spin. Energies are single points at those structures, with a free spin and the program's search for lower electronic states, in r²SCAN, r²SCAN+rVV10 and PBEsol at 570 eV, and in HSE06 and DD-PBE0 at 510 eV. (The cutoffs are smooth, and the program's warnings quote their upper ends, 10% higher.) Another method may prefer another site, spin or path than r²SCAN's. DD-PBE0 is PBE0 with 1/ε∞ of exact exchange, here 0.23. A full shell with a wide gap was tested for a magnetic state only in r²SCAN. There is no spin–orbit coupling, and no thermal or zero-point term. A cell's highest filled and lowest empty Kohn–Sham levels are given where they lie at the guest, shifted for its images, which can put them outside the gap.", "cells": "The film is modelled by 6 periodic cells, with no surface, which were chosen from 10 for a low energy and a wide gap. First a learned NEP potential quenched them from the melt at a median rate of about 0.5 K/ps under 0.3 GPa, and the learned PET-MAD-S 1.6 annealed those. r²SCAN, in an earlier build of our DFT code, then aged each by keeping whichever of over 100 local disturbances lowered it, and r²SCAN+rVV10 relaxed it to zero stress. This record uses 2 of them. ", "check_against_measurements": "We found no measured energy of solution or charge level to check these against. In As₂Se₃, cells with Cu, Ag or Au are stablest at −1 at mid-gap, while tracers of all three drift as about +1 in the real glass. In HSE06, +1 lies under 0.1 eV higher (4% of the gap or less). The guest's Bader charge is nearly the same at both, so the glass holds the two further electrons. Ten ions' bonds in silica, two silicate glasses and As₂Se₃ were a mean of 3.7% from those in X-ray absorption, and mostly too long, which missed our mark of 3%. The measured ions have compensating charges nearby, which these lack, and six are in a glass of another composition.", "known_errors": "Cells scatter by a median 0.14 eV, and in 10 trials another seed's first search moved the stablest energy by a mean of 0.15 eV (each about 6% of a typical one), and at worst by 0.65 eV. In cells four times as large, 9 energies at charge +1 moved by a mean of 0.02 eV (about 1%), 16 at +2 by 0.10 eV (2%), and 10 at higher charges by 0.25 eV (5%), and at worst by 0.53 eV. About a tenth of charged sites have a potential that is centred away from the guest, and can be further off. VASP's r²SCAN, at the same structures, differed from 21 energies of solution by a mean of 0.04 eV (1.5%). A search twice as hard found a site over 0.1 eV lower for 16 of 81 charges, and ended that much higher for 3. Real films have rarer and deeper sites, and other defects, than a few small cells do, and their density may differ.", "film_alone": {"atoms_in_a_cell": {"Ge": 34, "S": 68}, "density_g_per_cm3": 2.77, "r²SCAN_permittivity_at_Γ_as_a_median_of_three_cells": {"static": 6.29, "optical": 4.33}, "flaws_summed_over_these_cells": {"Ge with 2 bonds": 3, "Ge with 3 bonds": 2}}, "definitions": "An energy of solution is that of moving one atom from its own crystal (hcp Mg, relaxed in each semilocal method on a dense mesh), or from the vacuum, to the lowest site found in a cell. Any electrons go to or from the middle of that method's gap. A real contact sets another Fermi level, and each eV higher adds the charge × 1 eV, so a negative energy needn't mean that the metal dissolves. A charge is the whole cell's, and needn't be the guest's oxidation state. Its images are corrected by Kumagai and Oba's scheme. Charges from 0 to +2 were tried. A learned potential relaxed over 100 starts in a cell, in its voids and its bonds, and at each charge r²SCAN relaxed the lowest few and some others. The guest replaces no atom, so a slow reaction with the film could end lower. A charge has values only if r²SCAN leaves no loose electron, hole or spin in the film in at least half of the cells, though the film's own bonds may take up or give a pair of electrons. A level under 0 or over the gap lies in a band. Two of the film's atoms count as bonded up to 0.33 Å over their covalent radii's sum, unless both are Si, Ge, B or P and they share two or more N, O or C neighbours. A bond is listed as broken or made only if their distance also changes by over 0.5 Å, and a metal's contacts with metals, Si or Ge aren't listed.", "stablest_charge_at_mid-gap": {"r²SCAN": "0", "r²SCAN+rVV10": "0", "PBEsol": "0", "HSE06": "0", "DD-PBE0": "0"}, "its_mean_energy_of_solution_eV": {"from_its_crystal": {"r²SCAN": -2.88, "r²SCAN+rVV10": -2.96, "PBEsol": -2.7}, "from_the_free_atom": {"r²SCAN": -4.59, "r²SCAN+rVV10": -4.77, "PBEsol": -4.42, "HSE06": -4.24, "DD-PBE0": -4.23}}, "methods_agree_on": {"the_stablest_charge": true, "the_sign_from_its_crystal": true, "the_sign_from_the_free_atom": true}, "by_charge": {"0": {"mean_from_its_crystal_eV": {"r²SCAN": -2.88, "r²SCAN+rVV10": -2.96, "PBEsol": -2.7}, "mean_from_the_free_atom_eV": {"r²SCAN": -4.59, "r²SCAN+rVV10": -4.77, "PBEsol": -4.42, "HSE06": -4.24, "DD-PBE0": -4.23}, "r²SCAN_lowest_sites": {"cell 1": {"from_its_crystal_eV": -2.54, "film's_bonds_changed": {"broken": {"Ge–S": 1}}, "neighbours_Å": "S 2.46, S 2.54, S 2.60, S 2.69, S 2.70", "guest's_Bader_charge_e": 1.69, "cell's_moment_μB": 0, "atoms_within_3.6_Å_of_the_guest_xyz": "S 1.05 -1.89 1.18; S 1.50 -0.48 -1.99; S -1.81 1.23 1.40; S 1.46 2.25 0.27; S -2.12 -1.66 -0.24; Ge -2.66 -0.83 1.75; Ge 2.57 -2.19 -0.57; Ge -0.58 -3.38 0.32"}, "cell 2": {"from_its_crystal_eV": -3.22, "film's_bonds_changed": {"broken": {"S–S": 1}, "made": {"Ge–S": 1}}, "neighbours_Å": "S 2.45, S 2.46, S 2.51, S 2.57", "guest's_Bader_charge_e": 1.68, "cell's_moment_μB": 0, "atoms_within_3.6_Å_of_the_guest_xyz": "S -1.13 0.38 -2.14; S 1.12 1.60 1.50; S -1.29 -1.20 1.79; S 2.27 -1.19 -0.24; Ge 2.85 1.00 0.37; S 2.48 1.98 -1.62"}}}, "+2": {"mean_from_its_crystal_eV": {"r²SCAN": -1.13, "r²SCAN+rVV10": -1.21, "PBEsol": -1.15}, "mean_from_the_free_atom_eV": {"r²SCAN": -2.84, "r²SCAN+rVV10": -3.03, "PBEsol": -2.87, "HSE06": -2.53, "DD-PBE0": -2.52}, "r²SCAN_lowest_sites": {"cell 1": {"from_its_crystal_eV": -0.88, "charge_correction_in_that_eV": 0.84, "film's_bonds_changed": "none", "neighbours_Å": "S 2.47, S 2.56, S 2.58, S 2.65, S 2.90", "guest's_Bader_charge_e": 1.7, "cell's_moment_μB": 0, "atoms_within_3.6_Å_of_the_guest_xyz": "S -2.29 -0.40 -0.84; S 0.22 2.55 -0.20; S -0.30 -0.35 2.53; S 2.44 -0.46 -0.93; S 0.05 -2.85 -0.57; Ge 2.27 -2.70 -0.55"}, "cell 2": {"from_its_crystal_eV": -1.38, "charge_correction_in_that_eV": 0.84, "film's_bonds_changed": {"made": {"Ge–S": 1}}, "neighbours_Å": "S 2.50, S 2.57, S 2.57, S 2.60", "guest's_Bader_charge_e": 1.7, "cell's_moment_μB": 0, "atoms_within_3.6_Å_of_the_guest_xyz": "S 0.18 -2.29 -0.96; S -1.11 1.30 -1.92; S -1.64 -1.13 1.62; S 2.42 0.54 -0.78; S 1.84 0.29 2.48; S -0.28 3.23 0.71; Ge -2.26 -2.73 -0.16"}}}}, "charges_with_no_value": {"+1": "In r²SCAN a hole lies in the film, or in a new bond between its anions, in most or all of the cells."}, "doubts": ["Some of these results are doubtful; see the notes after them."], "notes_on_the_results": {"doubts": ["No lower charge than the stablest was tried.", "At charge 0 in cell 1, the guest binds to or undoes a flaw of the cell's own (Ge with 2 bonds), which may hold some of the charge, and may be rarer in a real film.", "At charge 0 in cell 2, the guest binds to or undoes a flaw of the cell's own (Ge with 3 bonds), which may hold some of the charge, and may be rarer in a real film.", "At charge +2 in cell 1, the guest binds to or undoes a flaw of the cell's own (Ge with 2 bonds), which may hold some of the charge, and may be rarer in a real film.", "At charge +2 in cell 2, the guest binds to or undoes a flaw of the cell's own (Ge with 3 bonds), which may hold some of the charge, and may be rarer in a real film."]}, "run_times": ["the guest's starting places, by geometry alone, 2 runs: 8 to 9 s each on 4 vCPUs (AMD EPYC 9755).", "relaxations with a learned potential, and not DFT, 12 runs (103 atoms): 3 to 24 s each on one shared H100.", "relaxations at each charge, in r²SCAN at the searches' cutoff, in our DFT code, 2 runs (103 atoms): 57 to 68 s each on one H100.", "single points in r²SCAN, then r²SCAN+rVV10, then PBEsol, with the search for lower states, in our DFT code, 6 runs (102 to 103 atoms): 80 to 208 s each on 8 vCPUs (AMD EPYC, AMD EPYC 9755).", "single points in HSE06, then DD-PBE0, with the search for lower states, in our DFT code, 2 runs (102 atoms): 15 to 22 s each on one H200.", "single points in HSE06, then DD-PBE0, with the search for lower states, in our DFT code, 4 runs (103 atoms): 17 to 22 s each on one H100.", "relaxations of the film with the guest taken out, in r²SCAN at the searches' cutoff, in our DFT code, 2 runs (102 atoms): 224 to 262 s each on 4 vCPUs (AMD EPYC 9755).", "single points in r²SCAN, with the search for lower states, in our DFT code, 2 runs (102 atoms): 86 to 162 s each on 8 vCPUs (AMD EPYC 9755).", "the free atom in r²SCAN, in our DFT code (1 atoms): 39 s on 8 vCPUs (AMD EPYC).", "the free atom in r²SCAN+rVV10, in our DFT code (1 atoms): 51 s on 8 vCPUs (AMD EPYC).", "the free atom in PBEsol, in our DFT code (1 atoms): 7 s on 8 vCPUs (AMD EPYC).", "the free atom in HSE06, in our DFT code (1 atoms): 27 s on 8 vCPUs (AMD EPYC).", "the free atom in DD-PBE0, in our DFT code (1 atoms): 65 s on 8 vCPUs (AMD EPYC).", "the guest's own crystal, relaxed in r²SCAN, in our DFT code (2 atoms): 18 s on 8 vCPUs (AMD EPYC).", "the guest's own crystal, relaxed in r²SCAN+rVV10, in our DFT code (2 atoms): 13 s on 8 vCPUs (AMD EPYC).", "the guest's own crystal, relaxed in PBEsol, in our DFT code (2 atoms): 9 s on 8 vCPUs (AMD EPYC)."]}